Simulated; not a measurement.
{"formula": "HfRhIrZn", "space_group": "F-43m", "property": "relaxed structure and formation energy", "method": {"name": "r²SCAN", "program": "dft", "known_error": "On alloys and other crystals with few anions or none in our tests, it missed measured formation enthalpies by 0.05 eV per atom and volumes by 1.5% on average. Its competing phases and elements may have used one too. Put on one zero, their energies agreed within 0.13 meV per atom in nine of ten, but about one magnetic run in fifty ended in another state."}, "notes": ["A learned potential took the relaxation's first steps, and DFT finished it. No distortion of lower symmetry was looked for, except any that an order of spins or orbitals brings, so the crystal may be unstable against one.", "The values with spin–orbit coupling rest on a further run, with no atom moved. All the others leave it out.", "The hull is built from a list of measured and predicted phases of these elements, in the same method. Most of those were relaxed by a learned potential and then loosely by DFT, which in a few left the potential's cell as it was.", "In our tests the cohesive energies of 22 transition metals missed by 0.4 eV per atom on average, and a compound carries its elements' errors in proportion.", "The states at the Fermi level are averaged over about 0.1 eV.", "The formation energy is relative to hcp Hf, fcc Rh, fcc Ir and hcp Zn.", "Our list of phases has no other structure of this formula, so none was compared."], "values": {"formation_energy_eV_per_atom": -0.859, "energy_above_hull_meV_per_atom": 0, "cohesive_energy_eV_per_atom": 5.96, "band_gap_eV": 0.0, "states_at_fermi_level_per_eV_per_atom": 0.11, "unenhanced_sommerfeld_coefficient_mJ_per_K2_per_mol_of_atoms": 0.26, "density_g_per_cm3": 14.66, "volume_Å3_per_atom": 15.27, "magnetic_order": "none", "formation_energy_with_spin_orbit_eV_per_atom": -0.855, "band_gap_with_spin_orbit_eV": 0.0, "states_at_fermi_level_with_spin_orbit_per_eV_per_atom": 0.12, "dimensions_of_bonding": 3, "is_polar": false, "nearest_neighbours_Å": {"Hf–Ir": 2.71, "Rh–Zn": 2.71}, "neighbours": {"Hf": "4 Ir at 2.71 Å, 4 Rh at 2.71 Å and 6 Zn at 3.13 Å", "Rh": "4 Zn at 2.71 Å, 4 Hf at 2.71 Å and 6 Ir at 3.13 Å", "Ir": "4 Hf at 2.71 Å, 4 Zn at 2.71 Å and 6 Rh at 3.13 Å", "Zn": "4 Rh at 2.71 Å, 4 Ir at 2.71 Å and 6 Hf at 3.13 Å"}, "lowest_mixture_of_other_formulas": [{"formula": "HfIr2Zn", "space_group": "Fm-3m", "share_of_atoms": 0.5, "formation_energy_eV_per_atom": -0.802, "structure_is_from": "the Materials Project"}, {"formula": "HfRh2Zn", "space_group": "Fm-3m", "share_of_atoms": 0.5, "formation_energy_eV_per_atom": -0.9, "structure_is_from": "the Materials Project"}], "energy_above_that_mixture_meV_per_atom": -7}, "structure": {"cell": {"a": 6.251}, "sites": [["Hf", "4a", 0, 0, 0], ["Rh", "4c", 0.25, 0.25, 0.25], ["Ir", "4d", 0.75, 0.75, 0.75], ["Zn", "4b", 0.5, 0.5, 0.5]], "relaxed_in": "r²SCAN", "before_relaxation": {"source": "a calculated one from the Alexandria database", "space_group": "F-43m", "cell": {"a": 6.3}, "sites": [["Hf", "4a", 0, 0, 0], ["Rh", "4c", 0.25, 0.25, 0.25], ["Ir", "4d", 0.75, 0.75, 0.75], ["Zn", "4b", 0.5, 0.5, 0.5]]}}, "notes_on_the_results": {"notes": ["No lower state came from starting with parallel spins.", "Its electrons could fill whole bands, but these overlap the next by at least 1.07 eV."]}, "run_times": {"relaxation_and_ground_state": ["The learned potential PET-MAD, first guess at the structure, which DFT may not use (4 atoms): 10 s on 4 vCPUs (Intel Xeon).", "r²SCAN single point, 4 runs (4 atoms): from 6 s (5×5×5 k-mesh, spin-polarised) to 10 s (8×8×8 k-mesh, spin-polarised, light settings) on 4 vCPUs (AMD EPYC), summing to 30 s.", "r²SCAN relaxation, 2 runs (4 atoms, 4 steps): 11 s (9×9×9 k-mesh) and 23 s (15×15×15 k-mesh) on 4 vCPUs (AMD EPYC).", "r²SCAN single point with band energies (4 atoms, 9×9×9 k-mesh, bands at 132 k-points): 12 s on 4 vCPUs (AMD EPYC).", "r²SCAN single point with density of states (4 atoms, 13×13×13 k-mesh): 14 s on 4 vCPUs (AMD EPYC).", "r²SCAN+SOC single point with density of states (4 atoms, 13×13×13 k-mesh): 10 s on 16 vCPUs (AMD EPYC).", "Together these used 9.3 vCPU-minutes."]}}